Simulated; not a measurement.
{"formula": "RbGd(SO4)2·H2O", "space_group": "P2_1/c", "property": "magnetic ground state among collinear orders", "method": {"name": "r²SCAN", "program": "dft", "known_error": "On compounds whose moments are Gd's in our tests, it told rightly whether a magnet has a net moment or is an antiferromagnet in 74 of 88, and gave a net moment to 14 of the 68 antiferromagnets. Its competing phases and elements may have used any of our builds. Put on one zero, their energies agreed within 0.13 meV per atom in nine of ten, but about one magnetic run in fifty ended in another state."}, "notes": ["The moments are spins alone, and a site's is that within a sphere whose radius is about 0.4 of its atom's shortest bond.", "This is the lowest state found from 13 collinear starts.", "The gap in r²SCAN is typically 20 to 30% too narrow, by our tests."], "caution": "Some of these results are doubtful; see the notes after them.", "structure": {"cell": {"a": 10.299, "b": 8.336, "c": 10.473, "beta": 119.42}, "sites": [["Rb", "4e", 0.2073, 0.1591, 0.1797], ["Gd", "4e", 0.255, 0.64, 0.039], ["H", "4e", 0.4434, 0.5598, 0.638], ["H", "4e", 0.3278, 0.5178, 0.4792], ["S", "4e", 0.057, 0.6357, 0.184], ["S", "4e", 0.4944, 0.2058, 0.5977], ["O", "4e", 0.069, 0.7398, 0.5877], ["O", "4e", 0.0857, 0.707, 0.324], ["O", "4e", 0.0957, 0.0677, 0.3883], ["O", "4e", 0.1678, 0.5112, 0.2041], ["O", "4e", 0.342, 0.5834, 0.5619], ["O", "4e", 0.3784, 0.6202, 0.9016], ["O", "4e", 0.4048, 0.0901, 0.6302], ["O", "4e", 0.4027, 0.2119, 0.9593], ["O", "4e", 0.4447, 0.677, 0.2795]], "relaxed_in": "r²SCAN", "starting_structure": "a measured one from the Crystallography Open Database"}, "values": {"magnetic_order": "ferromagnetic", "kind_of_order_is_decided_in_this_method": false, "net_moment_μB_per_formula_unit": 7.0, "magnetisation_T": 0.42, "site_moments_μB": {"Gd": 6.88}}, "ground_state": {"method": "r²SCAN", "program": "dft", "energy_above_hull_meV_per_atom": 0}, "notes_on_the_results": {"notes": ["The lowest orders that were compared lie within 1 meV per magnetic atom of each other, so in this method the crystal would order only below about 10 K, if at all, unless other pairs of spins couple more strongly.", "The magnetic order is undecided, since the lowest states are too close to rank with confidence. One of them has opposed spins and no net moment, and the values are for another."]}}